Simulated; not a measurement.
{"formula": "Cs2MnSiO4", "space_group": "Cmc2_1", "property": "orbital make-up of the electronic states", "method": {"name": "r²SCAN+U (U = 1.7 eV on Mn), with Löwdin's projections of the states", "program": "our DFT code", "known_error": "In our tests on eleven compounds of Cr to Ni, VASP's U, which acts on other orbitals than our DFT code's, gave the d states 1 to 9 points more of the valence edge, in one made the lowest empty state another band's, and moved the d states' centre up by up to 0.4 eV and the anion's p down by up to 0.6 in the five where those were compared, while another choice of orbitals often changes a share by 10 to 60% of itself."}, "notes": ["Our DFT code projects the states on free atoms' orbitals, made orthogonal by Löwdin's method, and our own script averages over energy, so counts and shares are approximate.", "A shell's centre is the mean energy of the middle 80% of its filled states, over all its element's atoms, and its marks are the means around their 10% and 90% points. Its count includes its share of the bonds, so a formally empty shell has one too.", "What a shell has below the lowest energy that is counted, as in the 2s bands of N, O and F, is left out, so its count can be short.", "Energies are from the valence-band top, and states are counted down to −12 eV, or −17 for Cs 5p. A shell may have gaps between its marks, so its centre is a mean and needn't be a level. Weight in a distant band can pull a mark far out, and the centre too.", "The U lowers the filled states of the shell that it acts on and raises the empty ones, so these figures depend on its size.", "The shares of the highest filled and the lowest empty state are means over any states that are degenerate with them. Those within 0.3 eV can differ, since a flatter band nearby can outweigh that state.", "The empty d shell of Cs isn't projected on, so the other atoms' shares take in part of that weight.", "These states are calculated without spin–orbit coupling, which would split Cs 5p.", "The remaining notes are on the crystal's structure and ground state.", "In our tests on oxides of divalent Mn or Ni, the gap in r²SCAN with a U was mostly too narrow, by up to 1.8 eV.", "r²SCAN+U can choose the wrong magnetic order, or give one to a crystal that really has none."], "caution": "Some of these results are doubtful; see the notes after them.", "structure": {"cell": {"a": 5.955, "b": 12.579, "c": 8.212}, "sites": [["Cs", "4a", 0, 0.0776, 0], ["Cs", "4a", 0, 0.4099, 0.1446], ["Mn", "4a", 0, 0.2057, 0.4197], ["Si", "4a", 0, 0.3064, 0.7076], ["O", "4a", 0, 0.1771, 0.6716], ["O", "4a", 0, 0.3577, 0.522], ["O", "8b", 0.2229, 0.3455, 0.8067]], "relaxed_in": "r²SCAN+U (U = 1.7 eV on Mn)", "starting_structure": "a calculated one from the Open Quantum Materials Database"}, "values": {"filled_shells": {"Cs 5p": {"electrons_per_atom": 5.9, "centre_eV": -8.08, "lower_mark_eV": -8.6, "upper_mark_eV": -7.2}, "Mn 3d": {"electrons_per_atom": 5.2, "centre_eV": -2.28, "lower_mark_eV": -4.7, "upper_mark_eV": -0.3}, "Si 3p": {"electrons_per_atom": 0.9, "centre_eV": -4.46, "lower_mark_eV": -6.2, "upper_mark_eV": -2.6}, "O 2p": {"electrons_per_atom": 5.3, "centre_eV": -3.01, "lower_mark_eV": -5.6, "upper_mark_eV": -1.0}}, "shares_within_0.3_eV_of_the_valence_band_top_percent": {"O 2p": 54, "Mn 3d": 41, "Si 3p": 1, "the rest": 4}, "shares_within_0.3_eV_of_the_conduction_band_bottom_percent": {"Mn 3d": 6, "O 2p": 3, "Si 3p": 1, "the rest": 91}, "shares_of_the_highest_filled_state_percent": {"O 2p": 53, "Mn 3d": 44, "the rest": 3}, "shares_of_the_lowest_empty_state_percent": {"Mn 3d": 4, "O 2p": 1, "Si 3p": 1, "the rest": 94}}, "ground_state": {"method": "r²SCAN+U", "program": "our DFT code", "energy_above_hull_meV_per_atom": 0, "magnetic_order": "antiferromagnetic"}, "notes_on_the_results": {"notes": ["The highest energy at which Cs 5p holds most of the states is −7.48 eV, and the next band begins 0.65 eV above that.", "The rest of the states lies in shells that aren't named, such as most elements' outer s, or in no orbital, as between the atoms. At the conduction-band bottom it is so large that the named shells are a poor description. Most metals' empty p shells aren't projected on, so their neighbours' counts and shares take in part of that weight."]}, "run_times": {"this_property": ["Our DFT code, r²SCAN+U single point with density of states (16 atoms, 75 k-points, 847-point k-mesh for the density of states, spin-polarised): 4.1 min on 16 vCPUs (Intel Xeon)."]}}